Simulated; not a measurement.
{"title": "F• breaking the Si–Si dimer bond of (*Si)₂(*SiF)SiF, on Si(100)-(2×1), with one F on each dimer atom (strained by -2%)", "sort": "a radical's attack on a dimer bond", "process": "chemical etching, by neutral molecules or atoms in a vacuum, with no ions, light or solvent", "equation": "(*Si)₂(*SiF)SiF + F(g) → (*Si)₂SiF₂ + *SiF•", "notation": "A star marks an atom that is bound to the rest of the solid, a dot a dangling bond, and (g) one molecule or atom in the gas.", "surface": "Si(100)-(2×1), with one F on each dimer atom. The slab was compressed by 2% along both directions of its plane, and its held atoms kept their heights.", "molecules": ["F, fluorine atom"], "series": [{"series": "A radical breaks one of a surface atom's bonds (the etchant: F; the surface: Si(100)-(2×1), with one F on each dimer atom; the site: 1; the atom's end groups: F; the atom's bonds to the solid: 3; the atom that the radical attacks: the reacting one; the strain, in %: -2; the kind of bond: one to the solid)", "what_changes": "the bond", "here": "to *SiF (a dimer bond)"}, {"series": "A radical breaks one of a surface atom's bonds (the etchant: F; the surface: Si(100)-(2×1), with one F on each dimer atom; the site: 1; the bond: to *SiF (a dimer bond); the atom's end groups: F; the atom's bonds to the solid: 3; the atom that the radical attacks: the reacting one)", "what_changes": "the strain, in %", "here": "-2"}, {"series": "A radical breaks one of a surface atom's bonds (the etchant: X; the surface: Si(100)-(2×1), with one X on each dimer atom; the site: 1; the bond: to *SiX (a dimer bond); the atom's end groups: X; the atom's bonds to the solid: 3; the atom that the radical attacks: the reacting one; the strain, in %: -2)", "what_changes": "the halogen X", "here": "F"}], "method": {"slab": "The slab was cut from the bulk crystal, with 7 atomic layers and an H-capped back. The lowest 2 layers and their H are held. For this record DFT relaxed all but the 32 held atoms of the slab's 80 (Si₅₆H₁₆F₈), in a periodic cell of 10.65 by 10.65 Å at 90° (1.14 nm²) that is 25 Å high. The cell's sides and the held atoms' places were set beforehand, with our DFT code, another plane-wave PAW code.", "dft": "Plane-wave PAW DFT in VASP 6.6.1, with a cutoff of 500 eV, a 2×2 mesh of k-points shifted from Γ by 0.5 and 0.5 of a step, Gaussian smearing of 0.01 eV and a dipole correction. Each gas is one molecule in a box, at the same cutoff. The PAW datasets are VASP's F_GW_new, H_GW and Si, whose projectors are applied in real space on slabs. Structures were converged on r²SCAN+rVV10's own forces, to 0.03 eV/Å unless a doubt says otherwise, by our optimiser, in which a learned potential only chooses the next point. Each energy is then a single point from a fresh start, with its total moment held at a whole number. Where a closed shell on a slab had orbitals that polarise easily, or a narrow gap, a start with opposed moments was tried too, and a triplet if that won, if the gap was narrow or, in r²SCAN+rVV10, if one atom had filled and empty levels close together. A molecule with a small gap was tried at other total moments. Other methods began from r²SCAN+rVV10's moments, and on a slab kept an open shell's total. The lowest state is given, and that search can miss a lower one. The values in HSE06-D3(BJ), rev-vdW-DF2 and RPBE are such single points on r²SCAN+rVV10's structures, and not those methods' own minima or saddles. RPBE has no dispersion term, so can put a state that dispersion binds, as it does a large adsorbed molecule, far too high. Short launches in RPBE start each run, seed its spins, and print the charges of r²SCAN+rVV10's orbitals, which they then hold still. Their energies and forces, of which VASP can warn, aren't used. HSE06's exact exchange is on VASP's coarser grid (PRECFOCK = Fast), which by an estimate puts about 1% of such cases off by 0.02 to 0.05 eV, or over 10% of a small value.", "search": "Paths were searched with the potential PET-MAD (PET-MAD-S 1.6, learned from r²SCAN without spin), with D3(BJ) added. From 1 choice of reacting atoms it relaxed 95 poses with the bonds half made, tried to climb from 4 of them to saddles, and drove the bonds from 26 other starts, and found 3 paths, repeats included. The lowest paths, if any, were then tried in DFT. A lower path, or another reaction altogether, may exist. Any barrier between the gas and the path's start wasn't searched for in DFT. Beside those counts, a second search from 21 new starts, with another learned potential, offered DFT no further path. Paths that begin after some other reaction were refused. The lowest product was also sought by a second search, from new starts. Products with no other broken bond were also sought from every side of the bond. The searches for paths gave DFT none of this step. In a further try DFT led the etchant to the bond along 5 open lines, which PET-MAD had helped to choose. On a line, one of the etchant's atoms was held near points 0.2 Å apart while the rest relaxed roughly, and was then let go. Saddles were sought freely from the humps of any line that ended as asked. Of 5 starts, 1 gave the step's new bonds with no other change, and 4 took the etchant to another atom or bond. DFT then repeated 3 refused starts, from this try or the earlier searches, with the same step at any atom that is equivalent by symmetry now counting. The path that is given came from that try. The etchant bound at such an equivalent atom, and the structures up to there were moved to the named one by that symmetry.", "clusters": "A value “on a cluster” is the slab's in HSE06-D3(BJ), plus the named method's less HSE06-D3(BJ)'s on H12F3Si9, which is cut from each structure around the reacting atoms, with H on its 12 cut bonds. A gas is its own cluster. Those runs are PySCF's, all-electron and scalar-relativistic (X2C), with density fitting and no counterpoise correction. The functionals are in x2c-TZVPPall with added diffuse functions, and the VV10 and rVV10 terms are evaluated on densities that were converged without them. Whatever the cluster leaves out, such as most of a molecule's binding by dispersion, stays the hybrid's. As a test of the cut, the change from r²SCAN+rVV10 to HSE06-D3(BJ) in the reaction energy differs by 0.02 eV between cluster and slab, or 1% of that value. In six steps of deposition, ωB97M-V's values on a cluster lay a mean 0.07 eV (6%) from its values on the whole slab in our DFT code, mostly binding more, and 0.19 eV (25%) for one adsorption.", "zero_point_terms": "They are harmonic, from the vibrations of 9 atoms at and around the reacting bonds, with all the others held. DFT's are from central differences of 0.03 Å, which soften the turning of an X–H, so that a free H₂'s or HF's reads up to about 200i cm⁻¹. "}, "known_errors": ["For five abstractions of H from silanes and germane by H or Br atoms in the gas, whose measured activation energies are 0.03 to 0.22 eV, r²SCAN+rVV10 and HSE06-D3(BJ) gave no barrier, and CCSD(T) on r²SCAN+rVV10's paths was 67% too low, so all missed our mark. The highest step of one atom's removal didn't predict the measured activation energies of eight whole etches of Si and SiO₂, and missed our mark. Three of those, all by halogens or their atoms, had a stage for which no path to a stable product was found, and the other five were off by 0.8 eV on average (about 80%). These checks, and any counts of repeated searches, are from calculations in our DFT code, another code. The quickest 26 of 28 steps that were searched afresh in both codes had the same sort of outcome, though in one a search found only a part of the path. Their r²SCAN+rVV10 barriers and other energies differed by a mean 0.018 eV (under 2%), and by at most 0.05 eV but for two reaction energies (0.13 and 0.28 eV), whose searches probably found different products. The other 2 weren't compared.", "In a random 44 steps with a whole barrier, a harder search from another seed moved that by a mean 0.04 eV (3%), and lowered no highest saddle by over 0.05 eV, but in two it found only a barrier 0.3 or 0.5 eV (5 or 48%) higher. Of eight with a partial or stray path, it lowered one by 1.05 eV (75% of those barriers' mean). Of 11 with no barrier, it gave a saddle in one. ", "Energies are electronic ones, extrapolated to no smearing, with no zero-point, thermal or entropy terms and no spin–orbit coupling. They hold for this slab and coverage, and the slab's size wasn't varied for this case."], "doubts": ["Semilocal DFT spreads an unpaired electron too widely, which usually lowers a radical's barriers, and can remove them."], "reacting_bonds": {"mechanism_searched": "The radical binds to the reacting Si atom, and the bond parts. An attack on the bond's other atom is another step.", "site_and_mechanism": "directly", "bonds_to_form": ["Si49–F81"], "bonds_to_break": ["Si49–Si52"]}, "outcome": "No barrier was found along this path. DFT followed it to the reacted state. It starts 0.20 eV below the reactants apart, with the gas's nearest atom 3.1 Å from one of the surface's. The etchant was led along one line towards an equivalent of the atom that took it, and was let go once it had come close to an atom of the surface. From any point to a later one the energy rose by no more than 0.01 eV. A free etchant may well be drawn to another atom first.", "values": [{"quantity": "barrier from the path's start to its end"}, {"quantity": "reaction energy", "definition": "The energy of the path's end less that of the reactants apart. It's negative where the step releases energy. The product is the minimum in which this path ends, and may not be the lowest.", "eV": {"r²SCAN+rVV10": -3.99, "HSE06-D3(BJ)": -3.77, "rev-vdW-DF2": -4.06, "RPBE": -3.5, "ωB97M-V on a cluster": -3.87}, "agreement": "The slab's 3 methods with dispersion agree on the sign, and span 0.29 eV, or 7% of r²SCAN+rVV10's value. RPBE, without dispersion, has the same sign as r²SCAN+rVV10.", "zero_point_term_to_add_eV": {"r²SCAN+rVV10": 0.06}}], "notes": ["A separate search over sites and conformers found no product of this equation alone that lies more than 0.05 eV below this path's."], "states": {"about": "All of these are r²SCAN+rVV10's, unless a key names another method. An atom's number is its place in the cell, and a bonded neighbour is any atom within about 1.3 times the sum of the covalent radii, which at a saddle can be a mere contact. Energies count from the surface before the step, with any arriving gas far away. An atom's moment is that within its Voronoi cell. A slab's gap and edges are those of the whole thin slab at its k-points, surface states and underside included, so they aren't the material's own. Those points omit Γ, so they can overstate even the slab's gap, and serve only to compare states. The dipole is the whole cell's, and is positive where its positive end is on top. Bader's charges are left out where their basins were doubtful, and on a slab with covalent bonds between like atoms, where their signs can mislead. Hirshfeld's are on another scale, and are usually several times smaller. ", "in_order": [{"state": "the surface before the step", "is": "a minimum", "lengths_Å": {"Si49–Si52": 2.41}, "bonded_neighbours_Å": {"Si49": "F73 1.60, Si41 2.33, Si48 2.33, Si52 2.41", "Si52": "F76 1.60, Si44 2.33, Si43 2.33, Si49 2.41"}, "hirshfeld_charges_e": {"Si49": 0.19, "Si52": 0.19}, "gap_eV": {"r²SCAN+rVV10": 1.41, "HSE06-D3(BJ)": 1.87}, "band_edges_from_the_vacuum_eV": {"r²SCAN+rVV10": {"highest_filled": -6.6, "lowest_empty": -5.2}, "HSE06-D3(BJ)": {"highest_filled": -6.96, "lowest_empty": -5.09}}, "dipole_e_Å": -1.0}, {"state": "the arriving gas", "is": "an atom of F", "bonded_neighbours_Å": {"F81": "none"}, "hirshfeld_charges_e": {"F81": 0.0}, "moments_muB": {"molecule": 1.0, "F81": 1.0}}, {"state": "the path's start", "is": "no minimum, but the outer end of the line along which the etchant was led", "energy_eV": -0.2, "lengths_Å": {"Si49–F81": 4.13, "Si49–Si52": 2.42}}, {"state": "the path's end", "is": "a minimum", "energy_eV": -3.99, "lengths_Å": {"Si49–F81": 1.6, "Si49–Si52": 3.49}, "bonded_neighbours_Å": {"Si49": "F81 1.60, F73 1.61, Si41 2.33, Si48 2.33", "Si52": "F76 1.60, Si43 2.30, Si44 2.30", "F81": "Si49 1.60"}, "hirshfeld_charges_e": {"Si49": 0.32, "Si52": 0.23, "F81": -0.17}, "moments_muB": {"cell": 1.0, "Si52": 0.55}, "gap_eV": {"r²SCAN+rVV10": 1.13, "HSE06-D3(BJ)": 1.53}, "dipole_e_Å": -0.99}]}, "structures": {"about": "Positions in Å of the reacting groups and the atoms that hold them, with the vacuum along +z. The minima and saddles are r²SCAN+rVV10's. The slab is periodic in its plane, so two bonded atoms may be printed a cell apart.", "the path's start": "Si41 4.05 6.61 13.81; Si43 3.94 1.38 13.79; Si44 6.61 4.05 13.80; Si48 1.39 3.94 13.80; Si49 3.14 4.85 15.06; Si52 4.86 3.14 15.04; F73 2.63 5.31 16.50; F76 5.35 2.63 16.47; F81 4.59 4.47 18.91", "the path's end": "Si41 4.06 6.63 13.80; Si43 3.94 1.33 13.79; Si44 6.66 4.06 13.79; Si48 1.36 3.93 13.80; Si49 2.59 5.40 15.13; Si52 5.05 2.94 15.00; F73 1.52 6.47 15.67; F76 5.48 2.51 16.48; F81 3.21 4.79 16.47"}, "run_times": ["search for the step's paths with the learned potential PET-MAD and D3(BJ), 2 runs (81 atoms): 476 to 2,785 s each on 16 vCPUs (AMD EPYC).", "starts for a second search with the learned potential PET-MAD and D3(BJ), 2 runs (81 atoms): 110 to 151 s each on 8 vCPUs (AMD EPYC).", "searches for saddles and their ends with a learned potential, and not DFT, 2 runs (81 atoms): 61 to 103 s each on one shared H100.", "search for the lowest product with the learned potential PET-MAD and D3(BJ) (81 atoms): 134 s on 16 vCPUs (Intel Xeon).", "single points on a second search's paths with the learned potential PET-MAD and D3(BJ) (81 atoms): 27 s on 4 vCPUs (AMD EPYC).", "single points of a molecule or a capped cluster in HSE06-D3(BJ), ωB97M-V, r²SCAN+rVV10, in a triple-zeta basis, in PySCF, 5 runs (23 to 26 atoms): 267 to 867 s each on 16 vCPUs (AMD EPYC, Intel Xeon).", "single points of a molecule or a capped cluster in HSE06-D3(BJ), ωB97M-V, r²SCAN+rVV10, in a triple-zeta basis, in PySCF (1 atoms): 9 s on 8 vCPUs (Intel Xeon).", "search for open lines to the bond with the learned potential PET-MAD and D3(BJ) (81 atoms): 668 s on 16 vCPUs (Intel Xeon).", "first guesses at the step's saddles with the learned potential PET-MAD and D3(BJ) (81 atoms): 109 s on 16 vCPUs (AMD EPYC).", "relaxations with a learned potential, and not DFT (81 atoms): 9 s on one shared H100.", "checks of the proposed structures with the learned potential PET-MAD and D3(BJ) (81 atoms): 19 s on 8 vCPUs (AMD EPYC).", "search for an intact product with the learned potential PET-MAD and D3(BJ) (81 atoms): 297 s on 16 vCPUs (AMD EPYC)."]}